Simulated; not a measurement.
{"formula": "HfZrFeCu", "space_group": "F-43m", "property": "relaxed structure and formation energy", "method": {"name": "r²SCAN", "program": "dft", "known_error": "On magnetic metals in our tests, it missed measured formation enthalpies by 0.08 eV per atom and volumes by 2% on average. Its competing phases and elements may have used any of our builds. Put on one zero, their energies agreed within 0.13 meV per atom in nine of ten, but about one magnetic run in fifty ended in another state."}, "notes": ["A learned potential took the relaxation's first steps, and DFT finished it. No distortion of lower symmetry was looked for, except any that an order of spins or orbitals brings, so the crystal may be unstable against one.", "The values with spin–orbit coupling rest on a further run, with no atom moved and the spins started along c. All the others leave it out.", "The hull is built from a list of measured and predicted phases of these elements, in the same method. Most of those were relaxed by a learned potential and then loosely by DFT, which in a few left the potential's cell as it was.", "In our tests the cohesive energies of 22 transition metals missed by 0.4 eV per atom on average, and a compound carries its elements' errors in proportion.", "The states at the Fermi level are averaged over about 0.1 eV.", "Our list of phases has no other structure of this formula, so none was compared.", "r²SCAN puts the magnetic metals Cr, Fe and Co too low in energy beside many of their compounds, so one that has been made can seem unstable, most of all where that element is among its competing phases. In our tests, the formation energies of CoSb, Co₂P, Zr₂Co, HfCo₂, FeGe, FeSi and Cr₃Si lay about 0.1 to 0.2 eV per atom above measured ones, but those of Pt's alloys with Cr or Fe (CrPt₃, FePt, FePt₃ and Fe₃Pt) lay about as far below.", "r²SCAN can give a metal moments that are too large, or that the real one lacks, and can choose the wrong order."], "values": {"formation_energy_eV_per_atom": -0.093, "energy_above_hull_meV_per_atom": 97, "cohesive_energy_eV_per_atom": 5.25, "band_gap_eV": 0.0, "states_at_fermi_level_per_eV_per_atom": 0.7, "unenhanced_sommerfeld_coefficient_mJ_per_K2_per_mol_of_atoms": 1.66, "density_g_per_cm3": 9.74, "volume_Å3_per_atom": 16.58, "magnetic_order": "ferrimagnetic", "kind_of_order_is_decided_in_this_method": true, "net_moment_μB_per_formula_unit": 0.31, "formation_energy_with_spin_orbit_eV_per_atom": -0.099, "band_gap_with_spin_orbit_eV": 0.0, "states_at_fermi_level_with_spin_orbit_per_eV_per_atom": 0.72, "dimensions_of_bonding": 3, "is_polar": false, "nearest_neighbours_Å": {"Hf–Fe": 2.78, "Zr–Cu": 2.78}, "neighbours": {"Hf": "4 Fe at 2.78 Å, 4 Cu at 2.78 Å and 6 Zr at 3.21 Å", "Zr": "4 Cu at 2.78 Å, 4 Fe at 2.78 Å and 6 Hf at 3.21 Å", "Fe": "4 Hf at 2.78 Å, 4 Zr at 2.78 Å and 6 Cu at 3.21 Å", "Cu": "4 Zr at 2.78 Å, 4 Hf at 2.78 Å and 6 Fe at 3.21 Å"}, "lowest_mixture_of_other_formulas": [{"formula": "HfFe2", "space_group": "Fd-3m", "share_of_atoms": 0.375, "formation_energy_eV_per_atom": -0.256, "structure_is_from": "the Materials Project"}, {"formula": "HfZrCu", "space_group": "I4mm", "share_of_atoms": 0.375, "formation_energy_eV_per_atom": -0.143, "structure_is_from": "OQMD"}, {"formula": "Zr7Cu10", "space_group": "Cmce", "share_of_atoms": 0.164, "formation_energy_eV_per_atom": -0.183, "structure_is_from": "the Materials Project"}, {"formula": "Zr2Cu", "space_group": "I4/mmm", "share_of_atoms": 0.086, "formation_energy_eV_per_atom": -0.128, "structure_is_from": "the Materials Project"}], "energy_above_that_mixture_meV_per_atom": 97}, "structure": {"cell": {"a": 6.426}, "sites": [["Hf", "4a", 0, 0, 0], ["Zr", "4b", 0.5, 0.5, 0.5], ["Fe", "4c", 0.25, 0.25, 0.25], ["Cu", "4d", 0.75, 0.75, 0.75]], "relaxed_in": "r²SCAN", "before_relaxation": {"source": "a calculated one from the Alexandria database", "space_group": "F-43m", "cell": {"a": 6.421}, "sites": [["Hf", "4a", 0, 0, 0], ["Zr", "4b", 0.5, 0.5, 0.5], ["Fe", "4c", 0.25, 0.25, 0.25], ["Cu", "4d", 0.75, 0.75, 0.75]]}}, "notes_on_the_results": {"notes": ["The formation energy is relative to hcp Hf, ω-Zr (lower in r²SCAN than its usual form), ferromagnetic bcc Fe and fcc Cu."]}, "run_times": {"relaxation_and_ground_state": ["The learned potential PET-OMat, first guess at the structure, which DFT may not use (4 atoms): 9 s on 4 vCPUs (Intel Xeon).", "r²SCAN single point, 4 runs (4 atoms, spin-polarised): from 7 s (5×5×5 k-mesh) to 18 s (864 k-points, light settings) on 4 vCPUs (AMD EPYC), summing to 57 s.", "r²SCAN relaxation (4 atoms, 8×8×8 k-mesh, spin-polarised, 5 steps): 12 s on 4 vCPUs (AMD EPYC).", "r²SCAN relaxation, 3 runs (spin-polarised): from 13 s (4 atoms, 15×15×15 k-mesh, 4 steps) to 31 s (8 atoms, 256 k-points, 5 steps) on 16 vCPUs, summing to 73 s.", "r²SCAN single point, 9 runs: from 5 s (4 atoms, 9×9×9 k-mesh, light settings) to 43 s (8 atoms, 640 k-points, spin-polarised) on 4 vCPUs (AMD EPYC), summing to 2.8 min.", "r²SCAN single point, 3 runs (16 atoms, spin-polarised): from 22 s (256 k-points, light settings) to 61 s (432 k-points) on 16 vCPUs (AMD EPYC), summing to 1.9 min.", "r²SCAN single point with band energies (4 atoms, 15×15×15 k-mesh, bands at 132 k-points, spin-polarised): 32 s on 4 vCPUs (AMD EPYC).", "r²SCAN single point with density of states (4 atoms, 13×13×13 k-mesh, spin-polarised): 16 s on 4 vCPUs (AMD EPYC).", "r²SCAN+SOC single point with density of states (4 atoms, 13×13×13 k-mesh): 51 s on 16 vCPUs (AMD EPYC).", "Together these used 83 vCPU-minutes."]}}